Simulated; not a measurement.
{"formula": "Ba2Ca3Pt2", "space_group": "C2/m", "property": "electric field gradients and quadrupole couplings", "method": {"name": "r²SCAN", "program": "dft", "known_error": "These runs use's own PAW data, which differ from the ground state's."}, "notes": ["The gradients are for atoms at rest. Vzz is the tensor's principal value of largest size. A coupling is the size of eQVzz/h, for the isotope's tabulated quadrupole moment Q (Stone, IAEA, INDC(NDS)-0833, 2021). A site's number counts its element's sites in the structure's order.", "Spin–orbit coupling is left out, which can move the gradients at and beside Pt. In our tests it moved some heavy elements' by next to nothing, and Bi's in Bi₂Se₃ by over half.", "We haven't compared a gradient at Pt with measurement, so the known error doesn't cover it."], "caution": "Some of these results are doubtful; see the notes after them.", "values": {"sites": {"Ba": {"Vzz_1e21_V_per_m2": -6.39, "asymmetry": 0.56, "isotope": "137Ba", "quadrupole_coupling_size_MHz": 36.5, "highest_NQR_line_MHz": 19.2}, "Ca1": {"Vzz_1e21_V_per_m2": 3.41, "asymmetry": 0.05, "isotope": "43Ca", "quadrupole_coupling_size_MHz": 3.37, "highest_NQR_line_MHz": 0.721}, "Ca2": {"Vzz_1e21_V_per_m2": 1.35, "asymmetry": 0.04, "isotope": "43Ca", "quadrupole_coupling_size_MHz": 1.33, "highest_NQR_line_MHz": 0.285}, "Pt": {"Vzz_1e21_V_per_m2": -11.4, "asymmetry": 0.96, "Vzz_axis": "at 58° to its shortest bond (to Ca)"}}}, "structure": {"cell": {"a": 13.355, "b": 4.213, "c": 9.604, "beta": 117.64}, "sites": [["Ba", "4i", 0.3335, 0, 0.2105], ["Ca", "2a", 0, 0, 0], ["Ca", "4i", 0.133, 0, 0.4233], ["Pt", "4i", 0.3331, 0, 0.7615]], "relaxed_in": "r²SCAN", "starting_structure": "a calculated one from the Alexandria database"}, "ground_state": {"method": "r²SCAN", "program": "dft", "energy_above_hull_meV_per_atom": 74, "magnetic_order": "none"}, "notes_on_the_results": {"notes": ["By Löwdin's projections in the DFT code, Pt's d orbitals hold 9.22 electrons, and dxy + dx²−y² − (dxz + dyz)/2 − dz² is −0.01, with z along the axis of Vzz. These counts move charge from anions to cations, so they compare only between sites with like neighbours, and to about 0.03 electron. A positive imbalance makes Vzz more positive, but uneven p orbitals, which aren't counted, often outweigh it.", "The gradient at Pt is what is left of large parts that cancel.", "At Ba, Ca1 and Ca2, a coarser mesh of k-points may change the gradient by up to a quarter, or by 0.04 × 10²¹ V/m² where it is small.", "Where the asymmetry is near 1, Vzz's sign and axis say little."]}, "run_times": {"this_property": ["r²SCAN single point with electric field gradients (7 atoms, 1,701 k-points): 44 s on 16 vCPUs (Intel Xeon).", "r²SCAN single point with electric field gradients on a coarser k-mesh as a check (7 atoms, 800 k-points): 98 s on 4 vCPUs (Intel Xeon).", "r²SCAN single point (7 atoms, 400 k-points): 14 s on 16 vCPUs (AMD EPYC).", "Together these used 22 vCPU-minutes."]}}